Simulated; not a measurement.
{"formula": "Sr3La2Pt4Zn2", "space_group": "P-3m1", "property": "electric field gradients and quadrupole couplings", "method": {"name": "r²SCAN+rVV10", "program": "dft", "known_error": "These runs use's own PAW data, which differ from the ground state's."}, "notes": ["The gradients are for atoms at rest. Vzz is the tensor's principal value of largest size. A coupling is the size of eQVzz/h, for the isotope's tabulated quadrupole moment Q (Stone, IAEA, INDC(NDS)-0833, 2021). A site's number counts its element's sites in the structure's order.", "Spin–orbit coupling is left out, which can move the gradients at and beside Pt. In our tests it moved some heavy elements' by next to nothing, and Bi's in Bi₂Se₃ by over half."], "caution": "Some of these results are doubtful; see the notes after them.", "values": {"sites": {"Sr1": {"Vzz_1e21_V_per_m2": -3.86, "asymmetry": 0.0, "isotope": "87Sr", "quadrupole_coupling_size_MHz": 28.5, "highest_NQR_line_MHz": 4.75}, "Sr2": {"Vzz_1e21_V_per_m2": -3.19, "asymmetry": 0.0, "isotope": "87Sr", "quadrupole_coupling_size_MHz": 23.5, "highest_NQR_line_MHz": 3.92}, "La": {"Vzz_1e21_V_per_m2": 7.4, "asymmetry": 0.0, "isotope": "139La", "quadrupole_coupling_size_MHz": 36.8, "highest_NQR_line_MHz": 7.89}, "Pt1": {"Vzz_1e21_V_per_m2": 16.2, "asymmetry": 0.0, "Vzz_axis": "along c"}, "Pt2": {"Vzz_1e21_V_per_m2": -3.56, "asymmetry": 0.0, "Vzz_axis": "along c"}, "Zn": {"Vzz_1e21_V_per_m2": 9.39, "asymmetry": 0.0, "isotope": "67Zn", "quadrupole_coupling_size_MHz": 27.7, "highest_NQR_line_MHz": 8.31}}}, "structure": {"cell": {"a": 4.335, "c": 18.219}, "sites": [["Sr", "1a", 0, 0, 0], ["Sr", "2c", 0, 0, 0.2318], ["La", "2d", "1/3", "2/3", 0.413], ["Pt", "2d", "1/3", "2/3", 0.1157], ["Pt", "2d", "1/3", "2/3", 0.662], ["Zn", "2d", "1/3", "2/3", 0.8831]], "relaxed_in": "r²SCAN+rVV10", "starting_structure": "a calculated one from the Alexandria database"}, "ground_state": {"method": "r²SCAN+rVV10", "program": "dft", "energy_above_hull_meV_per_atom": 103, "magnetic_order": "none"}, "notes_on_the_results": {"notes": ["At Pt2, a coarser mesh of k-points changes the gradient by 7%.", "By Löwdin's projections in the DFT code, Pt1's d orbitals hold 9.31 electrons, and dxy + dx²−y² − (dxz + dyz)/2 − dz² is −0.04, with z along the axis of Vzz; Pt2's d orbitals hold 9.04 electrons, and dxy + dx²−y² − (dxz + dyz)/2 − dz² is −0.02, with z along the axis of Vzz. These counts move charge from anions to cations, so they compare only between sites with like neighbours, and to about 0.03 electron. A positive imbalance makes Vzz more positive, but uneven p orbitals, which aren't counted, often outweigh it.", "The gradient at Pt1 and Pt2 is what is left of large parts that cancel.", "At Sr1, Sr2, La and Zn, a coarser mesh of k-points may change the gradient by up to a quarter, or by 0.04 × 10²¹ V/m² where it is small.", "We haven't compared a gradient at Pt1 and Pt2 with measurement, so the known error doesn't cover it."]}, "run_times": {"this_property": ["r²SCAN+rVV10 single point with electric field gradients (11 atoms, 900 k-points): 2.2 min on 4 vCPUs (Intel Xeon).", "r²SCAN+rVV10 single point with electric field gradients on a coarser k-mesh as a check (11 atoms, 441 k-points): 56 s on 4 vCPUs (Intel Xeon).", "r²SCAN+rVV10 single point (11 atoms, 441 k-points): 32 s on 16 vCPUs (Intel Xeon).", "Together these used 21 vCPU-minutes."]}}